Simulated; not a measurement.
{"formula": "Cs2PtI6", "space_group": "Fm-3m", "property": "Seebeck coefficient against doping and temperature", "of": {"carriers": "holes"}, "method": {"name": "Boltzmann equation at a constant relaxation time, on HSE06's bands with spin–orbit coupling", "program": "The DFT code and BoltzTraP2 26.3.1", "known_error": "In our tests on 16 doped crystals with gaps under 1 eV in r²SCAN, it missed 66 measured coefficients by 20 μV/K in the median, and nine in ten by under 70. Our tests had bands that were fitted to HSE06's levels at fewer k-points."}, "notes": ["Each mass is that of one parabolic band with as many holes and the same conductivity or Seebeck coefficient. Those are of the holes alone, and count the undoped crystal's own among them.", "While one sign of carrier conducts, the coefficient depends on how the relaxation time changes with energy, and not on its length. The second set of values has scattering in proportion to the density of states, which in doped crystals missed measurements by more, nearly always falling short, and sometimes had the wrong sign.", "Doping only moves the Fermi level in the static crystal's bands, which is crude at 10²¹ per cm³. Phonon drag and polarons are left out, and whether the crystal can be so doped or so heated isn't calculated."], "caution": "Some of these results are doubtful; see the notes after them.", "values": {"net_doping_per_cm3": [1e+18, 1e+19, 1e+20, 1e+21], "seebeck_coefficient_microvolt_per_K": {"300 K": [625, 427, 238, 96], "600 K": [730, 532, 336, 158], "900 K": [366, 573, 382, 190]}, "seebeck_coefficient_with_scattering_by_density_of_states_microvolt_per_K": {"300 K": [555, 358, 173, 43], "600 K": [656, 460, 266, 101], "900 K": [-346, 476, 324, 145]}, "conductivity_over_relaxation_time_1e18_per_ohm_m_s": {"300 K": [0.021, 0.21, 2.0, 18], "600 K": [0.018, 0.18, 1.8, 17], "900 K": [0.024, 0.16, 1.6, 15]}, "undoped_seebeck_coefficient_microvolt_per_K": {"600 K": -527, "900 K": -368}, "undoped_seebeck_coefficient_with_scattering_by_density_of_states_microvolt_per_K": {"600 K": -868, "900 K": -593}, "undoped_conductivity_over_relaxation_time_1e18_per_ohm_m_s": {"600 K": 0.00049, "900 K": 0.026}, "undoped_carriers_of_each_sign_per_cm3": {"600 K": 5700000000000000.0, "900 K": 3.3e+17}, "fermi_level_below_the_valence_band_top_eV": {"300 K": [-0.12, -0.06, 0.01, 0.12], "600 K": [-0.3, -0.18, -0.06, 0.09], "900 K": [-0.51, -0.33, -0.15, 0.05]}, "conductivity_mass_in_electron_masses": {"300 K": [1.4, 1.4, 1.4, 1.5], "600 K": [1.5, 1.5, 1.5, 1.7], "900 K": [1.7, 1.7, 1.8, 1.9]}, "seebeck_mass_in_electron_masses": {"300 K": [2.8, 2.8, 2.9, 3.4], "600 K": [3.1, 3.1, 3.2, 3.3], "900 K": [3.0, 3.0, 3.0, 2.9]}, "highest_power_factor_over_relaxation_time_1e10_W_per_m_K2_s": {"300 K": 17, "600 K": 42, "900 K": 55}, "doping_at_that_power_factor_per_cm3": {"300 K": 1e+21, "600 K": 1e+21, "900 K": 1e+21}, "seebeck_coefficient_at_that_power_factor_microvolt_per_K": {"300 K": 96, "600 K": 158, "900 K": 190}, "with_a_coefficient_of_at_least_100_microvolt_per_K": {"highest_power_factor_over_relaxation_time_1e10_W_per_m_K2_s": {"300 K": 17}, "doping_at_that_power_factor_per_cm3": {"300 K": 9e+20}, "seebeck_coefficient_at_that_power_factor_microvolt_per_K": {"300 K": 100}}, "gap_of_these_bands_eV": 1.04}, "structure": {"cell": {"a": 11.329}, "sites": [["Cs", "8c", 0.25, 0.25, 0.25], ["Pt", "4a", 0, 0, 0], ["I", "24e", 0.2378, 0, 0]], "relaxed_in": "r²SCAN+rVV10", "starting_structure": "a measured one from the Crystallography Open Database"}, "ground_state": {"method": "r²SCAN+rVV10", "program": "dft", "energy_above_hull_meV_per_atom": 0, "magnetic_order": "none"}, "notes_on_the_results": {"notes": ["HSE06's levels were calculated at every k-point. A rough fit to them, from r²SCAN's bands, served only to choose the first of those k-points.", "The bands have a gap of 1.04 eV, against a gap of 0.50 eV in r²SCAN with spin–orbit coupling.", "Within 0.3 eV of their top, the valence bands have maxima at Γ (one valley, shared by 2 bands) and at Γ (one valley, shared by 2 bands, 0.02 eV lower).", "The sums count the calculated bands' states within 1.2 eV of the band edges, with BoltzTraP2's limit on the Fermi function's argument (fd._FD_XMAX) set to 60. For the second set, our script finds the mean squared velocity at each energy in bins of 0.005 meV, on up to eight randomly shifted k-meshes.", "BoltzTraP2 interpolated the bands from 61 k-points that symmetry leaves distinct, and misses further points near the edges by about 1 meV. As a check, the sums were repeated with those further points in the interpolation, with other random shifts. That changes the given tables of Seebeck coefficients and conductivities by 2% or less, with a coefficient's size taken as at least 86 μV/K and at most 500.", "The undoped crystal's own electrons and holes change the coefficient by 10 μV/K or more up to 10¹⁸ per cm³ at 900 K, and the second set's often at heavier doping and lower temperature too. Those values hang on the gap, and on giving electrons and holes the same relaxation time.", "The undoped values hang on the gap, and the coefficient above all on the assumption that electrons and holes have the same relaxation time. At 600 K they hold only for a perfect crystal, since a real one's defects can outnumber so few carriers. At 300 K so few carriers cross the gap that they aren't given.", "The highest power factor is sought among the dopings of 10¹⁷ to 10²¹ per cm³ that give the coefficient the carriers' own sign, and leave the Fermi level within 0.5 eV of the gap. At 300, 600 and 900 K it is still rising at one of those limits. At 300 K its coefficient is under 100 μV/K in size, so the carriers' own conduction of heat would leave a poor thermoelectric.", "The remaining notes are on the crystal's structure and ground state.", "Learned potentials relaxed some other structures of this formula and put them higher, and DFT didn't calculate them, so one may still be lower.", "In our tests on compounds of Rh, Ir, Pd, Pt or Au with oxygen or a halogen, so narrow a gap in r²SCAN+rVV10 was typically 45 to 65% narrower than HSE06's, which may itself be too wide."]}, "run_times": {"this_property": ["r²SCAN single point, 2 runs (9 atoms): 7 s (3×3×3 k-mesh) and 10 s (5×5×5 k-mesh) on 4 vCPUs (AMD EPYC).", "r²SCAN single point with band energies, 3 runs (9 atoms, 4×4×4 k-mesh): from 11 s (bands at 11 k-points) to 18 s (bands at 33 k-points) on 4 vCPUs (AMD EPYC), summing to 41 s.", "r²SCAN+SOC single point with band energies, 3 runs (9 atoms, 4×4×4 k-mesh): from 11 s (bands at 10 k-points) to 25 s (bands at 57 k-points) on 16 vCPUs, summing to 53 s.", "r²SCAN+SOC single point with band energies, 2 runs (9 atoms, 4×4×4 k-mesh): 23 s (bands at 3 k-points) and 40 s (bands at 4 k-points) on 4 vCPUs (Intel Xeon).", "Gaussian-process model of a hybrid's correction to the bands, 4 runs: 2 s each on 4 vCPUs (AMD EPYC), summing to 8 s.", "HSE06+SOC single point with band energies, 3 runs (9 atoms, 2×2×2 k-mesh, light settings): from 92 s (bands at 12 k-points) to 1.8 min (bands at 18 k-points) on 16 vCPUs (AMD EPYC), summing to 5.0 min.", "HSE06+SOC single point with band energies (9 atoms, 2×2×2 k-mesh, bands at 97 k-points, light settings): 16 min on 16 vCPUs (Intel Xeon).", "BoltzTraP2, band interpolation and Boltzmann transport, 2 runs (9 atoms, 9 bands): 11 s (61 irreducible k-points) and 13 s (97 irreducible k-points) on 4 vCPUs (AMD EPYC).", "BoltzTraP2, band interpolation and search for valleys (9 atoms, 9 bands, 61 irreducible k-points): 2 s on 4 vCPUs (AMD EPYC).", "Together these used 6.0 vCPU-hours."]}}